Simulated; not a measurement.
{"formula": "Cu2Ga2Te3S", "space_group": "C2", "property": "spontaneous polarisation and its reversal", "method": {"name": "r²SCAN+rVV10, with a search for a non-polar structure from which the Berry phase could be followed, at 0 K", "program": "The DFT code, with our own scripts for that search", "known_error": "The error of these figures isn't known, since our tests against measurement counted no such run."}, "notes": ["Of six far references that were found, DFT was given only the two that a learned potential, PET-OMat, chose after relaxing each itself. No value here is the potential's.", "References were sought only in the crystal's primitive cell. An antipolar order that needs a larger cell wasn't tried, and could lie far lower, even below the crystal.", "The search can miss a real ferroelectric, as in our tests it did NaNO₂, which reverses by turning its groups.", "The values leave out spin–orbit coupling.", "The remaining notes are on the crystal's structure and ground state.", "r²SCAN+rVV10 puts Cu's and Ag's filled d levels too high, so such a compound's gap is typically 0.6 to 1.1 eV too narrow, and can close."], "caution": "Some of these results are doubtful; see the notes after them.", "values": {"spontaneous_polarisation_μC_per_cm2": null, "switching_barrier_upper_bound_meV_per_atom": null, "polar_well_depth_upper_bound_meV_per_atom": null, "ideal_switching_field_upper_bound_MV_per_cm": null}, "structure": {"cell": {"a": 12.885, "b": 5.837, "c": 5.816, "beta": 116.17}, "sites": [["Cu", "4c", 0.113, 0, 0.8357], ["Ga", "4c", 0.1194, 0.4545, 0.3866], ["Te", "2a", 0, 0.7312, 0], ["Te", "4c", 0.2495, 0.7221, 0.7656], ["S", "2b", 0, 0.2252, 0.5]], "relaxed_in": "r²SCAN+rVV10", "starting_structure": "a calculated one, made by putting other elements into a structure from the Materials Project or the Crystallography Open Database and relaxing it with the learned potential PET-OMat"}, "ground_state": {"method": "r²SCAN+rVV10", "program": "dft", "energy_above_hull_meV_per_atom": 29, "magnetic_order": "none"}, "notes_on_the_results": {"notes": ["This run failed a check, so its figures are only in these notes, as calculated, and aren't given as values. The non-polar structure that was found is so distant that, without a firm path to it, it says little of the polar well.", "No polarisation or barrier is given. The reference is a non-polar structure halfway to the reversed crystal, but it has no gap, or one under 0.15 eV, in r²SCAN+rVV10 (whose gaps are usually too narrow). Each atom is taken straight to a nearby place of its kind in the reversed copy, so routes on which a group turns far, and most on which layers slide, aren't tried.", "Relaxed with its symmetry held, the reference has space group Immm, and came out 418 meV per atom above the crystal.", "With its own axes and origin, it has a = 3.982 Å, b = 6.181 Å and c = 14.52 Å, with Cu at 4i (0, 0, 0.4134), Ga at 4i (0, 0, 0.1408), Te at 2b (0, 0.5, 0.5), Te at 4j (0.5, 0, 0.3015) and S at 2d (0.5, 0, 0.5).", "Another reference, in space group Immm, lies 518 meV per atom above the crystal. It gives no polarisation, since it has no gap, or one under 0.15 eV, in r²SCAN+rVV10 (whose gaps are usually too narrow).", "The reference lies so high that it says little of how firmly the crystal is polar, and no depth is given for the polar well.", "The search found only far references, which take a large shear, or a shift of over 1.2 Å for some atom or 0.56 Å as a root mean square. A real crystal may well not switch by so long a route."]}, "run_times": {"this_property": ["The learned potential PET-OMat, screening of polarisation-switching paths (8 atoms, 6 paths): 17 s on 4 vCPUs (AMD EPYC).", "r²SCAN+rVV10 relaxation, 6 runs (8 atoms): from 16 s (240 k-points, 9 steps) to 42 s (120 k-points, 23 steps) on 16 vCPUs, summing to 2.7 min.", "r²SCAN+rVV10 single point (8 atoms, 512 k-points): 20 s on 4 vCPUs (AMD EPYC).", "Together these used 45 vCPU-minutes."]}}